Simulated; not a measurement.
{"formula": "Sc6C2Sb3", "space_group": "I4/mmm", "property": "Bader charges", "method": {"name": "r²SCAN, with Bader's analysis of the density", "program": "our DFT code", "known_error": "In our tests on over 100 crystals, our DFT code's and VASP's mean charges of an element differed by 0.01 e in the median, and by about 0.3 e at most, in perchlorates, where our DFT code's match a calculation with all the electrons."}, "notes": ["Sites are numbered by element in the order of the structure's list, and are given only where an element's atoms differ by 0.05 e or more.", "A Bader charge is not an oxidation state: in a salt it's usually smaller, and in an alloy it also counts how the atoms share the space.", "Our own script averages the atoms' charges, and gives any maximum of the density on a bond between two like atoms of a non-metal or metalloid to those atoms.", "Electrons between the atoms, as in an electride, count as an atom's unless the density has a maximum there.", "The values leave out spin–orbit coupling."], "values": {"mean_charges_e": {"Sc": 1.61, "C": -2.11, "Sb": -1.81}, "charges_of_unlike_sites_e": {"Sb1": -1.86, "Sb2": -1.79}, "mean_basin_volumes_Å3": {"Sc": 11.6, "C": 18.6, "Sb": 41.2}}, "structure": {"cell": {"a": 4.427, "c": 23.513}, "sites": [["Sc", "4e", 0, 0, 0.3105], ["Sc", "8g", 0, 0.5, 0.0857], ["C", "4e", 0, 0, 0.3998], ["Sb", "2a", 0, 0, 0], ["Sb", "4e", 0, 0, 0.1819]], "relaxed_in": "r²SCAN", "starting_structure": "a calculated one from the Alexandria database"}, "ground_state": {"method": "r²SCAN", "program": "our DFT code", "energy_above_hull_meV_per_atom": 34, "magnetic_order": "none"}, "run_times": {"this_property": ["Our DFT code, r²SCAN single point with Bader charges (11 atoms, 512 k-points): 34 s on 4 vCPUs (AMD EPYC)."]}}